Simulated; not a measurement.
{"material": "amorphous SiO₂/largely crystalline HfO₂ with an oxide layer of 75% Sr and 25% Ge", "family": "dipole layers between amorphous silica and largely crystalline hafnia", "design": {"dopant": "Ge", "codopant": "Sr", "share": 75}, "added_cations_1e14_per_cm2": {"Ge": 1.81, "Sr": 5.44}, "method": "Learned potentials made this structure. NEP89 quenched the two films, and PET-MAD relaxed them, and then, with every mass set to 25 u, melted the middle of the stack at 5000 K, held it at 3200 K for 4.5 ps, cooled it to 1400 K in 9 ps and then to 100 K, and relaxed it. r²SCAN at 500 eV (PAW, Γ point, dipole correction) then relaxed it for up to 12 steps, towards 0.12 eV/Å. Atoms tagged 0 stayed where the potentials put them, and those tagged 2 moved as one body. The undoped stacks' and crystalline oxides' values were calculated beforehand in the DFT code, with the same PAW files. A threshold shift is the vacuum step of a blank, which is the same stack with a layer of HfO₂, less this stack's.", "check_against_measurements": "This method missed its check: for six elements, differences between mean shifts were 0.32 V off, where 0.25 was allowed and predicting no change gives 0.44. That supports a large change's direction, and not its size. The other quantities are unchecked. No measured shift was compared for Ge. Measured with Sr alone, in other stacks: the most negative of five caps of unknown dose (Kirsch et al., Applied Physics Letters, 2008), whose shifts were 0.25 to 0.6 V in size (Sivasubramani et al., VLSI Symposium 2007).", "limits": "There is no silicon channel, gate metal or fixed charge, and the layer was put at the interface by hand. The potentials have no explicit long-range electrostatics. PET-MAD's energies favour large dipoles more than r²SCAN's do, so it probably exaggerates differences between layers. The slab's free faces can set its gap. The melt's height is fixed by an assumed volume for each oxide, which the added thickness mostly repeats.", "note": "This is one small glass. Its step scatters from glass to glass by 0.6 to 1.2 V, depending on the layer, so only the mean of many is a prediction. A state's shares are as the DFT code divides it among the atoms, and another division would give other shares.", "zero_of_the_shifts": "The blank only adds HfO₂ to HfO₂, which should shift nothing, yet its vacuum step lies 0.26 ± 0.05 V from that of the stack with no layer, for an unknown cause. So the zero of these shifts is unsure by about that much, and those from the blank were mostly more negative than the measured ones.", "threshold_shift_of_all_cells_V": {"mean": -0.923, "standard_error": 0.083, "cells": 128, "mean_from_the_stack_with_no_layer": -0.659}, "r2SCAN": {"vacuum_step_hafnia_less_silica_eV": -0.806, "slab_gap_eV": 4.186, "highest_filled_state_shares": {"O": 0.95, "Si": 0.0, "Hf": 0.05, "Ge": 0.0, "Sr": 0.0}, "lowest_empty_state_shares": {"O": 0.62, "Si": 0.04, "Hf": 0.15, "Ge": 0.09, "Sr": 0.1}, "threshold_shift_V": -0.47, "largest_force_left_eV_per_angstrom": 0.034, "dopants": {"Ge": {"effective_coordination_number": 3.97, "oxygen_bond_angstrom": 1.743, "share_of_its_oxygens_on_Si": 0.29, "share_of_its_oxygens_on_Hf": 0.43}, "Sr": {"effective_coordination_number": 5.0, "oxygen_bond_angstrom": 2.528, "share_of_its_oxygens_on_Si": 0.68, "share_of_its_oxygens_on_Hf": 0.36}}, "Si_O_Si_bridges": 40, "oxygens_on_one_Si": 16, "O_O_bonds": 0}, "structure_from_the_learned_potentials": {"cell_angstrom": [10.5, 10.5, 29.0], "elements": "O O O O O O Si O Si Si Si O O O O O Si Si Si O O O O O O Si Si Si O O O Si O O O O Si O O O O Si O O O O Si Si O O Si Si O O Si O O O O O Si Si Si Si O O O Si O O O Si O O Hf O O Hf Hf Hf O O O Hf O O O O Hf O O O Hf O O Hf O O O O Hf O Hf O O Hf O O O O O O Hf Hf Hf O Hf Hf O O O Hf Hf O Hf O O O Hf O Hf O O O O O O O O Hf Hf O O Hf O Ge O Sr Sr O O Sr Sr Ge O O O O O Sr O Sr", "tags": "010001100100101110101101100111011110100001101111011100001100000110101010222211121121122122122121222111221222211122111111122211121211212121222211111111111111111111", "positions_angstrom": [[2.609, 7.785, 8.196], [4.154, 5.771, 10.686], [5.663, 5.964, 8.413], [4.306, 8.141, 6.248], [8.296, 1.01, 6.085], [9.33, 8.586, 10.874], [10.241, 0.427, 12.266], [8.242, 5.737, 7.408], [5.286, 4.387, 8.347], [10.016, 3.269, 12.107], [10.488, 8.053, 6.362], [6.395, 3.799, 7.338], [10.462, 4.401, 13.204], [2.153, 3.563, 5.628], [3.62, 3.617, 11.572], [1.307, 9.858, 9.27], [2.752, 4.987, 11.096], [8.825, 5.439, 5.922], [1.283, 8.247, 8.998], [3.838, 4.085, 7.685], [5.238, 0.805, 10.452], [2.134, 5.725, 12.325], [0.274, 1.742, 5.918], [9.09, 0.018, 13.272], [6.995, 8.248, 12.078], [6.728, 1.001, 6.415], [0.624, 3.317, 6.162], [7.828, 2.969, 16.422], [7.636, 7.04, 9.709], [9.831, 0.705, 10.685], [6.477, 1.127, 8.043], [5.912, 0.098, 9.203], [8.493, 2.887, 12.329], [7.159, 9.696, 9.842], [5.276, 1.122, 16.152], [6.797, 8.0, 7.432], [0.876, 3.489, 9.314], [1.538, 8.068, 5.844], [9.853, 0.628, 8.113], [2.889, 5.972, 6.173], [6.051, 10.086, 5.991], [0.205, 8.255, 11.657], [1.342, 1.914, 9.452], [4.785, 4.361, 5.268], [9.126, 3.537, 15.707], [1.953, 4.608, 9.755], [5.208, 2.326, 15.023], [0.312, 0.628, 9.388], [9.567, 6.902, 5.624], [10.269, 3.634, 10.513], [7.728, 8.375, 10.662], [4.57, 10.328, 16.77], [9.976, 4.324, 5.592], [4.895, 9.647, 8.313], [7.15, 6.618, 8.225], [6.222, 2.207, 5.431], [0.864, 9.729, 12.117], [1.178, 7.609, 10.494], [7.487, 4.775, 5.159], [0.604, 3.731, 7.717], [3.409, 4.463, 6.151], [5.507, 8.925, 6.994], [6.265, 3.812, 5.717], [5.054, 4.415, 11.184], [7.936, 1.45, 16.95], [0.049, 7.833, 8.014], [6.678, 3.05, 15.223], [2.859, 7.511, 6.613], [5.578, 3.74, 9.812], [9.984, 9.557, 6.013], [2.812, 7.255, 14.439], [9.77, 0.587, 6.506], [8.853, 3.669, 21.827], [1.86, 8.92, 21.834], [7.103, 10.333, 22.312], [3.603, 1.274, 23.841], [0.074, 5.001, 20.283], [1.153, 6.04, 14.09], [1.814, 4.192, 19.553], [5.355, 2.421, 23.415], [0.311, 2.915, 18.92], [4.108, 3.396, 15.491], [3.608, 8.965, 23.792], [10.121, 1.037, 18.754], [8.466, 1.998, 19.53], [1.856, 6.198, 22.024], [7.106, 6.524, 23.836], [3.116, 0.243, 17.359], [7.105, 5.083, 22.311], [1.856, 3.67, 21.83], [1.861, 4.747, 15.432], [5.358, 3.667, 21.828], [3.604, 10.333, 22.316], [7.281, 6.431, 15.64], [8.855, 8.918, 21.83], [7.288, 6.092, 17.528], [0.106, 6.524, 23.839], [5.353, 0.946, 22.027], [7.105, 1.275, 23.837], [8.742, 10.096, 18.463], [0.1, 6.806, 17.642], [5.069, 1.717, 13.556], [8.854, 2.421, 23.412], [3.606, 3.716, 23.786], [3.518, 7.61, 19.443], [1.857, 7.669, 23.416], [1.855, 0.948, 22.026], [0.104, 1.276, 23.839], [3.607, 6.522, 23.837], [3.637, 4.809, 20.252], [1.753, 5.6, 18.068], [6.763, 7.468, 19.197], [0.105, 10.335, 22.315], [3.605, 5.083, 22.31], [8.556, 8.482, 19.536], [0.017, 7.756, 19.589], [5.33, 4.056, 19.446], [3.374, 4.696, 16.824], [7.108, 4.81, 20.134], [0.437, 0.82, 16.894], [4.395, 9.131, 15.692], [5.356, 7.67, 23.412], [1.855, 2.421, 23.414], [0.104, 8.966, 23.79], [5.126, 8.696, 19.756], [3.556, 10.02, 20.211], [9.21, 5.41, 18.136], [8.855, 0.945, 22.024], [1.924, 8.763, 19.762], [5.353, 8.918, 21.828], [6.961, 0.878, 18.653], [6.964, 9.97, 20.2], [5.356, 6.195, 22.022], [1.359, 8.686, 17.659], [7.102, 8.966, 23.787], [5.586, 2.16, 19.162], [7.105, 3.717, 23.788], [3.117, 3.361, 18.176], [0.102, 3.717, 23.786], [0.105, 5.085, 22.312], [8.856, 7.67, 23.415], [8.856, 6.197, 22.024], [8.718, 7.735, 17.568], [8.938, 3.982, 19.585], [5.158, 5.318, 17.761], [1.639, 10.098, 16.696], [0.494, 10.402, 20.083], [3.354, 1.071, 11.837], [0.681, 2.666, 15.159], [1.774, 9.955, 14.952], [10.425, 7.404, 12.985], [7.012, 0.96, 12.219], [4.894, 7.225, 12.548], [3.156, 8.956, 14.413], [7.369, 3.892, 17.711], [5.983, 4.874, 12.357], [0.484, 1.903, 12.606], [0.07, 6.906, 15.639], [5.525, 9.849, 18.003], [8.782, 8.373, 14.85], [3.817, 9.407, 12.909], [7.892, 4.75, 13.848]]}, "structure_after_r2SCAN": {"cell_angstrom": [10.5, 10.5, 29.0], "elements": "O O O O O O Si O Si Si Si O O O O O Si Si Si O O O O O O Si Si Si O O O Si O O O O Si O O O O Si O O O O Si Si O O Si Si O O Si O O O O O Si Si Si Si O O O Si O O O Si O O Hf O O Hf Hf Hf O O O Hf O O O O Hf O O O Hf O O Hf O O O O Hf O Hf O O Hf O O O O O O Hf Hf Hf O Hf Hf O O O Hf Hf O Hf O O O Hf O Hf O O O O O O O O Hf Hf O O Hf O Ge O Sr Sr O O Sr Sr Ge O O O O O Sr O Sr", "tags": "010001100100101110101101100111011110100001101111011100001100000110101010222211121121122122122121222111221222211122111111122211121211212121222211111111111111111111", "positions_angstrom": [[2.609, 7.785, 8.196], [4.161, 5.732, 10.767], [5.663, 5.964, 8.413], [4.306, 8.141, 6.248], [8.296, 1.01, 6.085], [9.285, 8.634, 10.788], [10.103, 0.463, 12.163], [8.242, 5.737, 7.408], [5.286, 4.387, 8.347], [9.914, 3.278, 11.962], [10.488, 8.053, 6.362], [6.395, 3.799, 7.338], [10.311, 4.44, 13.025], [2.153, 3.563, 5.628], [3.483, 3.545, 11.475], [1.332, 9.885, 9.243], [2.71, 4.993, 11.069], [8.825, 5.439, 5.922], [1.286, 8.267, 8.979], [3.838, 4.085, 7.685], [5.186, 0.848, 10.427], [2.054, 5.721, 12.276], [0.274, 1.742, 5.918], [8.916, 0.067, 13.13], [7.082, 8.022, 12.155], [6.728, 1.001, 6.415], [0.624, 3.317, 6.162], [7.552, 2.979, 16.056], [7.63, 7.012, 9.713], [9.773, 0.75, 10.584], [6.477, 1.127, 8.043], [5.89, 0.103, 9.216], [8.387, 2.935, 12.149], [7.045, 9.647, 9.941], [5.045, 1.247, 16.07], [6.797, 8.0, 7.432], [0.892, 3.506, 9.288], [1.538, 8.068, 5.844], [9.853, 0.628, 8.113], [2.889, 5.972, 6.173], [6.051, 10.086, 5.991], [0.153, 8.307, 11.572], [1.369, 1.928, 9.451], [4.785, 4.361, 5.268], [8.864, 3.624, 15.44], [1.928, 4.668, 9.702], [4.957, 2.369, 14.814], [0.325, 0.652, 9.361], [9.567, 6.902, 5.624], [10.221, 3.645, 10.398], [7.689, 8.329, 10.693], [4.208, 10.41, 16.434], [9.976, 4.324, 5.592], [4.895, 9.647, 8.313], [7.15, 6.618, 8.225], [6.222, 2.207, 5.431], [0.762, 9.797, 12.018], [1.153, 7.64, 10.462], [7.487, 4.775, 5.159], [0.604, 3.731, 7.717], [3.409, 4.463, 6.151], [5.507, 8.925, 6.994], [6.265, 3.812, 5.717], [4.951, 4.294, 11.166], [7.775, 1.501, 16.661], [0.049, 7.833, 8.014], [6.535, 2.854, 14.738], [2.859, 7.511, 6.613], [5.543, 3.702, 9.788], [9.984, 9.557, 6.013], [2.661, 7.085, 14.565], [9.77, 0.587, 6.506], [8.38, 3.713, 21.442], [1.388, 8.964, 21.449], [6.631, 10.377, 21.927], [3.131, 1.318, 23.456], [-0.367, 4.966, 19.887], [0.948, 5.99, 13.957], [1.37, 4.132, 19.18], [4.882, 2.465, 23.03], [-0.107, 2.879, 18.452], [4.063, 3.607, 15.272], [3.136, 9.009, 23.407], [9.618, 1.024, 18.286], [8.022, 1.991, 19.172], [1.384, 6.242, 21.639], [6.634, 6.568, 23.451], [2.703, 0.327, 16.856], [6.632, 5.127, 21.926], [1.383, 3.714, 21.444], [1.59, 4.598, 15.194], [4.886, 3.711, 21.443], [3.132, 10.377, 21.93], [6.754, 6.463, 15.263], [8.382, 8.962, 21.445], [6.821, 6.105, 17.181], [-0.366, 6.568, 23.453], [4.881, 0.99, 21.641], [6.633, 1.319, 23.452], [8.235, 10.074, 18.06], [-0.359, 6.728, 17.39], [4.608, 1.579, 13.475], [8.382, 2.465, 23.027], [3.134, 3.76, 23.401], [3.071, 7.625, 19.12], [1.385, 7.713, 23.031], [1.383, 0.992, 21.641], [-0.368, 1.32, 23.454], [3.135, 6.566, 23.452], [3.155, 4.849, 19.896], [1.333, 5.564, 17.745], [6.331, 7.505, 18.868], [-0.367, 10.378, 21.93], [3.133, 5.127, 21.925], [8.102, 8.516, 19.189], [-0.436, 7.756, 19.25], [4.842, 4.044, 19.143], [3.068, 4.804, 16.548], [6.659, 4.812, 19.741], [0.001, 0.645, 16.466], [4.193, 9.272, 15.296], [4.884, 7.714, 23.027], [1.383, 2.464, 23.029], [-0.368, 9.01, 23.405], [4.677, 8.71, 19.4], [3.077, 10.056, 19.81], [8.716, 5.367, 17.789], [8.383, 0.989, 21.639], [1.477, 8.777, 19.408], [4.881, 8.962, 21.442], [6.502, 0.915, 18.238], [6.505, 10.038, 19.823], [4.884, 6.239, 21.637], [1.007, 8.606, 17.312], [6.63, 9.01, 23.402], [5.183, 2.16, 18.908], [6.633, 3.761, 23.403], [2.853, 3.413, 17.859], [-0.37, 3.761, 23.4], [-0.367, 5.129, 21.926], [8.384, 7.714, 23.03], [8.384, 6.241, 21.639], [8.291, 7.71, 17.223], [8.474, 3.954, 19.247], [4.787, 5.449, 17.524], [1.265, 9.988, 16.316], [-0.015, 10.421, 19.665], [3.159, 0.831, 11.649], [0.382, 2.612, 15.014], [1.464, 9.726, 14.6], [10.36, 7.456, 12.88], [6.809, 1.206, 12.299], [5.015, 6.959, 12.903], [2.904, 8.773, 14.161], [6.869, 3.887, 17.231], [5.875, 4.596, 12.386], [0.347, 1.93, 12.519], [-0.329, 6.754, 15.387], [5.068, 9.846, 17.684], [8.503, 8.388, 14.553], [3.563, 9.012, 12.61], [7.868, 4.873, 13.623]]}, "run_times": ["melt and quench of 2 cells with the learned potential PET-MAD, 64 runs (162 atoms): 2,434 to 6,188 s each on 4 vCPUs (AMD EPYC, Intel Xeon).", "r²SCAN relaxation, 128 runs (162 atoms): 106 to 1,242 s each on 16 vCPUs (AMD EPYC, Intel Xeon).", "HSE06 single point, 4 runs (162 atoms): 413 to 866 s each on 16 vCPUs (AMD EPYC, Intel Xeon)."]}